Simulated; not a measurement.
{"material": "NiAl(110) on HfSi(111) (FeB structure)", "family": "metal films on silicides and a germanide", "design": {"metal": "NiAl(110)", "substrate": "HfSi(111)"}, "interface": "NiAl(110) on HfSi(111) (FeB structure)", "metal_structure": "caesium chloride", "model": "A clean film on a clean face, at 0 K. It is strained to a common cell with at least six of its atoms to a layer, and never to a smaller one or a multiple of that, even where the two lattices match, so it usually meets the face at many different sites. The work of adhesion is the work to part them, or twice the metal's surface energy if that is less. The contact angle follows from it by the Young–Dupré equation.", "method": "r²SCAN+rVV10 with PAW at 450 eV, in the DFT code. The learned potential PET-MAD searched for the face's reconstruction and the film's placing, and DFT relaxed the lowest that it found, with the ceramic's lower half held and the film's outer layers rigid. There is no dipole correction. Each material's crystal and surface energy, and an insulator's band edges, were calculated once beforehand, and aren't among this design's timed runs.", "check_against_measurements": {"summary": "No measurement of wetting was found for these crystals, so the values are unchecked. On insulating oxides and halides, the same method's changes were 0.73 J/m² off, against 0.84 for predicting none.", "properties": {}}, "warnings": ["The film is perfectly ordered, and none of its elements is let gather at a face. Its contact angle is only formal."], "work_of_adhesion_J_per_m2": 2.87, "work_to_part_J_per_m2": 2.87, "work_to_part_before_sides_relax_J_per_m2": 3.65, "work_to_part_by_PET_MAD_J_per_m2": 2.4, "given_back_as_sides_relax_J_per_m2": {"film": 0.64, "ceramic": 0.13}, "contact_angle_degrees": 64, "metal_surface_energy_J_per_m2": 2.0, "ceramic_surface_energy_mean_of_both_faces_J_per_m2": 2.16, "first_layer_above_highest_ceramic_atom_angstrom": 1.32, "first_layer_to_nearest_ceramic_atom": {"Al–Si": {"least_angstrom": 2.39, "mean_angstrom": 2.86, "film_atoms": 12, "film_atoms_near_the_least": 4, "near_means_within_angstrom": 0.35}, "Al–Hf": {"least_angstrom": 2.79, "mean_angstrom": 3.0, "film_atoms": 12, "film_atoms_near_the_least": 10, "near_means_within_angstrom": 0.35}, "Ni–Si": {"least_angstrom": 2.14, "mean_angstrom": 2.44, "film_atoms": 12, "film_atoms_near_the_least": 10, "near_means_within_angstrom": 0.35}, "Ni–Hf": {"least_angstrom": 2.48, "mean_angstrom": 2.88, "film_atoms": 12, "film_atoms_near_the_least": 6, "near_means_within_angstrom": 0.35}}, "in_the_top_angstrom_of_a_cell_of_the_bare_face": "2 Si and 1 Hf", "area_angstrom2": 144.7, "film_principal_strains": [0.0466, -0.002], "angle_as_laid_between_film_shortest_in_plane_bond_and_face_shortest_repeat_degrees": 14.1, "k_mesh": [3, 2, 1], "crystals": ["HfSi is indexed in Pnma, with a = 6.851 Å, b = 3.763 Å, c = 5.215 Å, as DFT relaxed it. It started from the Crystallography Open Database's entry 1538648, which PET-MAD relaxed first.", "NiAl is indexed in Pm-3m, with a = 2.857 Å, as DFT relaxed it. It started from the Crystallography Open Database's entry 9008802, which PET-MAD relaxed first."], "structure_relaxed_by_PET_MAD": {"cell_angstrom": [[-9.629, 6.171, 0.0], [-4.193, -12.342, 0.0], [0.0, 0.0, 26.391]], "elements": ["Si", "Si", "Si", "Hf", "Hf", "Hf", "Si", "Si", "Si", "Hf", "Hf", "Hf", "Hf", "Hf", "Hf", "Si", "Si", "Si", "Hf", "Hf", "Hf", "Si", "Si", "Si", "Si", "Si", "Si", "Hf", "Hf", "Hf", "Si", "Si", "Si", "Hf", "Hf", "Hf", "Hf", "Hf", "Hf", "Si", "Si", "Si", "Hf", "Hf", "Hf", "Si", "Si", "Si", "Si", "Si", "Si", "Hf", "Hf", "Hf", "Si", "Si", "Si", "Hf", "Hf", "Hf", "Hf", "Hf", "Hf", "Si", "Si", "Si", "Hf", "Hf", "Hf", "Si", "Si", "Si", "Al", "Al", "Al", "Al", "Al", "Al", "Al", "Al", "Al", "Al", "Al", "Al", "Ni", "Ni", "Ni", "Ni", "Ni", "Ni", "Ni", "Ni", "Ni", "Ni", "Ni", "Ni", "Al", "Al", "Al", "Al", "Al", "Al", "Al", "Al", "Al", "Al", "Al", "Al", "Ni", "Ni", "Ni", "Ni", "Ni", "Ni", "Ni", "Ni", "Ni", "Ni", "Ni", "Ni", "Al", "Al", "Al", "Al", "Al", "Al", "Al", "Al", "Al", "Al", "Al", "Al", "Ni", "Ni", "Ni", "Ni", "Ni", "Ni", "Ni", "Ni", "Ni", "Ni", "Ni", "Ni", "Al", "Al", "Al", "Al", "Al", "Al", "Al", "Al", "Al", "Al", "Al", "Al", "Ni", "Ni", "Ni", "Ni", "Ni", "Ni", "Ni", "Ni", "Ni", "Ni", "Ni", "Ni"], "positions_angstrom": [[-9.5, -0.464, 5.5], [-7.688, -6.635, 5.5], [-1.683, -0.464, 5.5], [-2.4, -6.134, 6.208], [-10.217, -6.134, 6.208], [-4.212, 0.036, 6.208], [-12.388, -4.64, 6.098], [-6.383, 1.53, 6.098], [-4.571, -4.64, 6.098], [-10.272, -2.816, 6.578], [-8.46, -8.987, 6.578], [-2.455, -2.816, 6.578], [-7.219, -4.265, 6.808], [-5.407, -10.435, 6.808], [-9.031, 1.906, 6.808], [-3.293, -8.578, 6.83], [-6.916, 3.763, 6.83], [-5.105, -2.407, 6.83], [-5.491, -7.006, 7.178], [-9.115, 5.336, 7.178], [-7.303, -0.835, 7.178], [-9.855, -0.524, 7.841], [-8.043, -6.695, 7.841], [-2.038, -0.524, 7.841], [-9.422, -4.717, 8.232], [-3.417, 1.453, 8.232], [-1.606, -4.717, 8.232], [-12.031, -4.425, 8.848], [-6.026, 1.746, 8.848], [-4.214, -4.425, 8.848], [-4.62, -9.064, 8.978], [-8.243, 3.278, 8.978], [-6.431, -2.893, 8.978], [-12.041, -1.077, 9.264], [-10.229, -7.248, 9.264], [-4.224, -1.077, 9.264], [-9.014, -2.418, 9.53], [-7.195, -8.6, 9.566], [-1.191, -2.416, 9.573], [-5.015, -6.84, 9.855], [-12.812, -6.826, 9.862], [-6.818, -0.636, 9.837], [-7.197, -5.273, 10.031], [-5.378, -11.451, 10.02], [-9.03, 0.925, 9.993], [-9.831, -4.928, 10.539], [-3.813, 1.187, 10.59], [-2.027, -4.928, 10.566], [-11.214, -3.006, 10.958], [-5.163, 3.133, 11.016], [-3.415, -3.007, 10.932], [-4.14, -8.828, 11.73], [-7.718, 3.509, 11.69], [-6.032, -2.656, 11.636], [-8.215, -1.08, 11.767], [-6.358, -7.308, 11.923], [-9.924, 5.005, 11.902], [-11.935, -5.51, 12.105], [-5.994, 0.626, 12.117], [-4.193, -5.556, 12.072], [-10.845, -0.667, 12.198], [-9.008, -6.789, 12.191], [-2.931, -0.736, 12.279], [-6.782, -5.091, 12.859], [-4.867, -11.294, 12.765], [-8.619, 1.128, 12.769], [-8.946, -3.528, 12.571], [-7.087, -9.78, 12.624], [-1.251, -3.563, 12.721], [-11.48, -2.989, 13.297], [-5.412, 3.15, 13.431], [-3.945, -3.108, 13.177], [-17.325, 4.797, 14.466], [-15.636, 7.444, 14.934], [-17.69, -1.023, 14.832], [-15.518, 2.706, 14.823], [-13.236, 6.383, 14.899], [-15.183, -2.317, 14.742], [-12.888, 1.199, 14.804], [-10.747, 4.886, 14.758], [-13.037, -3.956, 14.865], [-10.536, -0.129, 14.945], [-18.032, 9.522, 14.709], [-20.07, 0.992, 14.688], [-19.522, 3.679, 14.825], [-17.98, 7.089, 15.027], [-16.356, 11.073, 13.89], [-17.697, 1.401, 14.785], [-14.854, 4.902, 13.923], [-13.321, 8.85, 15.059], [-15.227, 0.24, 14.802], [-12.821, 3.863, 15.034], [-11.068, 7.372, 14.867], [-12.833, -1.367, 14.359], [-10.652, 2.349, 15.195], [-8.634, 6.035, 14.804], [-18.883, 2.498, 16.831], [-16.709, 6.127, 16.943], [-14.562, 9.746, 16.889], [-16.478, 0.962, 16.86], [-14.355, 4.618, 16.765], [-12.065, 8.194, 16.94], [-14.047, -0.565, 16.778], [-11.9, 3.063, 17.008], [-9.713, 6.646, 16.88], [-11.64, -2.086, 16.742], [-19.092, 7.682, 17.008], [-16.891, 11.289, 16.69], [-18.91, 5.107, 16.825], [-16.826, 8.673, 16.846], [-18.823, -0.023, 16.828], [-16.62, 3.58, 16.835], [-14.388, 7.223, 16.945], [-16.391, -1.588, 16.806], [-14.202, 2.022, 16.813], [-11.995, 5.613, 16.883], [-13.962, -3.077, 16.866], [-11.783, 0.503, 16.922], [-9.528, 4.122, 16.851], [-21.235, 1.507, 16.848], [-17.806, 4.331, 18.871], [-15.606, 7.93, 18.871], [-17.599, -0.811, 18.871], [-15.399, 2.788, 18.871], [-13.199, 6.388, 18.871], [-15.192, -2.354, 18.871], [-12.992, 1.246, 18.871], [-10.792, 4.845, 18.871], [-12.785, -3.897, 18.871], [-10.584, -0.297, 18.871], [-18.013, 9.473, 18.871], [-20.006, 0.731, 18.871], [-20.11, 3.302, 18.871], [-17.91, 6.902, 18.871], [-15.709, 10.502, 18.871], [-17.702, 1.76, 18.871], [-15.502, 5.359, 18.871], [-13.302, 8.959, 18.871], [-15.295, 0.217, 18.871], [-13.095, 3.817, 18.871], [-10.895, 7.416, 18.871], [-12.888, -1.326, 18.871], [-10.688, 2.274, 18.871], [-8.488, 5.874, 18.871], [-18.906, 2.531, 20.891], [-16.706, 6.131, 20.891], [-14.506, 9.73, 20.891], [-16.499, 0.988, 20.891], [-14.299, 4.588, 20.891], [-12.099, 8.188, 20.891], [-14.092, -0.554, 20.891], [-11.892, 3.045, 20.891], [-9.692, 6.645, 20.891], [-11.685, -2.097, 20.891], [-19.113, 7.673, 20.891], [-16.913, 11.273, 20.891], [-19.01, 5.102, 20.891], [-16.809, 8.702, 20.891], [-18.802, -0.04, 20.891], [-16.602, 3.56, 20.891], [-14.402, 7.159, 20.891], [-16.395, -1.583, 20.891], [-14.195, 2.017, 20.891], [-11.995, 5.616, 20.891], [-13.988, -3.126, 20.891], [-11.788, 0.474, 20.891], [-9.588, 4.074, 20.891], [-21.21, 1.503, 20.891]]}, "structure_relaxed_by_DFT": {"cell_angstrom": [[-9.629, 6.171, 0.0], [-4.193, -12.342, 0.0], [0.0, 0.0, 26.391]], "elements": ["Si", "Si", "Si", "Hf", "Hf", "Hf", "Si", "Si", "Si", "Hf", "Hf", "Hf", "Hf", "Hf", "Hf", "Si", "Si", "Si", "Hf", "Hf", "Hf", "Si", "Si", "Si", "Si", "Si", "Si", "Hf", "Hf", "Hf", "Si", "Si", "Si", "Hf", "Hf", "Hf", "Hf", "Hf", "Hf", "Si", "Si", "Si", "Hf", "Hf", "Hf", "Si", "Si", "Si", "Si", "Si", "Si", "Hf", "Hf", "Hf", "Si", "Si", "Si", "Hf", "Hf", "Hf", "Hf", "Hf", "Hf", "Si", "Si", "Si", "Hf", "Hf", "Hf", "Si", "Si", "Si", "Al", "Al", "Al", "Al", "Al", "Al", "Al", "Al", "Al", "Al", "Al", "Al", "Ni", "Ni", "Ni", "Ni", "Ni", "Ni", "Ni", "Ni", "Ni", "Ni", "Ni", "Ni", "Al", "Al", "Al", "Al", "Al", "Al", "Al", "Al", "Al", "Al", "Al", "Al", "Ni", "Ni", "Ni", "Ni", "Ni", "Ni", "Ni", "Ni", "Ni", "Ni", "Ni", "Ni", "Al", "Al", "Al", "Al", "Al", "Al", "Al", "Al", "Al", "Al", "Al", "Al", "Ni", "Ni", "Ni", "Ni", "Ni", "Ni", "Ni", "Ni", "Ni", "Ni", "Ni", "Ni", "Al", "Al", "Al", "Al", "Al", "Al", "Al", "Al", "Al", "Al", "Al", "Al", "Ni", "Ni", "Ni", "Ni", "Ni", "Ni", "Ni", "Ni", "Ni", "Ni", "Ni", "Ni"], "positions_angstrom": [[-9.5, -0.464, 5.5], [-7.688, -6.635, 5.5], [-1.683, -0.464, 5.5], [-2.4, -6.134, 6.208], [-10.217, -6.134, 6.208], [-4.212, 0.036, 6.208], [-12.388, -4.64, 6.098], [-6.383, 1.53, 6.098], [-4.571, -4.64, 6.098], [-10.272, -2.816, 6.578], [-8.46, -8.987, 6.578], [-2.455, -2.816, 6.578], [-7.219, -4.265, 6.808], [-5.407, -10.435, 6.808], [-9.031, 1.906, 6.808], [-3.293, -8.578, 6.83], [-6.916, 3.763, 6.83], [-5.105, -2.407, 6.83], [-5.491, -7.006, 7.178], [-9.115, 5.336, 7.178], [-7.303, -0.835, 7.178], [-9.855, -0.524, 7.841], [-8.043, -6.695, 7.841], [-2.038, -0.524, 7.841], [-9.422, -4.717, 8.232], [-3.417, 1.453, 8.232], [-1.606, -4.717, 8.232], [-12.031, -4.425, 8.848], [-6.026, 1.746, 8.848], [-4.214, -4.425, 8.848], [-4.62, -9.064, 8.978], [-8.243, 3.278, 8.978], [-6.431, -2.893, 8.978], [-12.041, -1.077, 9.264], [-10.229, -7.248, 9.264], [-4.224, -1.077, 9.264], [-9.012, -2.425, 9.527], [-7.187, -8.606, 9.556], [-1.192, -2.428, 9.56], [-5.012, -6.831, 9.86], [-12.811, -6.818, 9.851], [-6.818, -0.626, 9.822], [-7.196, -5.272, 10.0], [-5.386, -11.459, 10.007], [-9.026, 0.925, 9.974], [-9.833, -4.928, 10.533], [-3.819, 1.181, 10.591], [-2.03, -4.946, 10.575], [-11.241, -3.009, 10.953], [-5.176, 3.145, 11.014], [-3.433, -3.007, 10.944], [-4.172, -8.821, 11.741], [-7.734, 3.533, 11.698], [-6.045, -2.634, 11.626], [-8.223, -1.084, 11.766], [-6.38, -7.304, 11.924], [-9.948, 4.99, 11.894], [-11.937, -5.526, 12.106], [-6.012, 0.633, 12.093], [-4.2, -5.566, 12.103], [-10.838, -0.697, 12.199], [-9.03, -6.791, 12.195], [-2.956, -0.742, 12.287], [-6.796, -5.087, 12.818], [-4.872, -11.31, 12.742], [-8.61, 1.145, 12.739], [-8.96, -3.53, 12.557], [-7.1, -9.783, 12.614], [-1.259, -3.595, 12.733], [-11.515, -3.007, 13.277], [-5.446, 3.132, 13.415], [-3.981, -3.111, 13.182], [-17.382, 4.749, 14.488], [-15.619, 7.389, 14.894], [-17.709, -1.055, 14.795], [-15.54, 2.683, 14.806], [-13.22, 6.36, 14.898], [-15.181, -2.328, 14.712], [-12.894, 1.2, 14.794], [-10.735, 4.873, 14.716], [-13.035, -3.97, 14.858], [-10.562, -0.105, 14.916], [-18.013, 9.523, 14.694], [-20.078, 1.01, 14.666], [-19.587, 3.681, 14.796], [-17.976, 7.073, 14.98], [-16.276, 11.077, 14.002], [-17.694, 1.394, 14.744], [-14.903, 4.911, 13.987], [-13.345, 8.816, 15.022], [-15.26, 0.222, 14.771], [-12.803, 3.87, 14.996], [-11.059, 7.328, 14.816], [-12.86, -1.368, 14.33], [-10.639, 2.369, 15.187], [-8.644, 6.017, 14.774], [-18.885, 2.503, 16.78], [-16.704, 6.115, 16.9], [-14.557, 9.745, 16.847], [-16.479, 0.964, 16.821], [-14.341, 4.608, 16.732], [-12.053, 8.2, 16.884], [-14.042, -0.559, 16.731], [-11.908, 3.065, 16.971], [-9.709, 6.658, 16.843], [-11.645, -2.077, 16.708], [-19.08, 7.675, 16.965], [-16.883, 11.291, 16.654], [-18.899, 5.108, 16.77], [-16.822, 8.662, 16.797], [-18.816, -0.029, 16.785], [-16.605, 3.573, 16.812], [-14.384, 7.224, 16.915], [-16.38, -1.568, 16.758], [-14.202, 2.035, 16.784], [-11.973, 5.61, 16.854], [-13.963, -3.054, 16.83], [-11.782, 0.519, 16.897], [-9.521, 4.144, 16.81], [-21.235, 1.509, 16.831], [-17.806, 4.33, 18.825], [-15.605, 7.93, 18.825], [-17.598, -0.812, 18.825], [-15.398, 2.788, 18.825], [-13.198, 6.387, 18.825], [-15.191, -2.355, 18.825], [-12.991, 1.245, 18.825], [-10.791, 4.844, 18.825], [-12.784, -3.897, 18.825], [-10.584, -0.298, 18.825], [-18.012, 9.473, 18.825], [-20.006, 0.731, 18.825], [-20.109, 3.302, 18.825], [-17.909, 6.901, 18.825], [-15.709, 10.501, 18.825], [-17.702, 1.759, 18.825], [-15.502, 5.359, 18.825], [-13.302, 8.958, 18.825], [-15.295, 0.216, 18.825], [-13.095, 3.816, 18.825], [-10.894, 7.416, 18.825], [-12.888, -1.326, 18.825], [-10.688, 2.273, 18.825], [-8.487, 5.873, 18.825], [-18.906, 2.53, 20.845], [-16.705, 6.13, 20.845], [-14.505, 9.73, 20.845], [-16.498, 0.988, 20.845], [-14.298, 4.587, 20.845], [-12.098, 8.187, 20.845], [-14.091, -0.555, 20.845], [-11.891, 3.045, 20.845], [-9.691, 6.644, 20.845], [-11.684, -2.098, 20.845], [-19.113, 7.673, 20.845], [-16.912, 11.272, 20.845], [-19.009, 5.102, 20.845], [-16.809, 8.701, 20.845], [-18.802, -0.041, 20.845], [-16.602, 3.559, 20.845], [-14.402, 7.159, 20.845], [-16.395, -1.583, 20.845], [-14.195, 2.016, 20.845], [-11.995, 5.616, 20.845], [-13.988, -3.126, 20.845], [-11.788, 0.474, 20.845], [-9.587, 4.073, 20.845], [-21.209, 1.502, 20.845]]}, "run_times": ["search of a film's placings with PET-MAD (168 atoms): 175 s on 16 vCPUs (Intel Xeon).", "r²SCAN+rVV10 relaxation of a slab, 5 runs (72 to 168 atoms): 65 to 1,591 s each on 16 vCPUs (AMD EPYC, Intel Xeon)."]}